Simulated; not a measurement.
{"formula": "Cd4TeSe3", "space_group": "R3m", "property": "point defect", "of": {"defect": "Te on Se's site", "site": ["Se", "3a", 0, 0, 0.0612]}, "method": {"name": "r²SCAN+rVV10 supercell at one k-point, searched from several starting structures in PBEsol, corrected for its size, and set against HSE06's band edges", "program": "VASP 6.6.1, with our DFT code for the band edges and the permittivity, and pydefect 0.10.1 for the correction", "known_error": "This sort of defect wasn't checked systematically, but donors' levels deeper than 0.1 eV were 0.4 eV from measured ones on average, and anion vacancies' 0.6 eV; formation energies were 0.5 eV off for Schottky and Frenkel pairs, nearly all in halides, and a like calculation of neutral oxygen vacancies was 0.8 eV off."}, "notes": ["An electron that might trap itself beside it wasn't sought. Only the nearest neighbours are listed, so longer bonds may be left out.", "The remaining notes are on the crystal's structure and ground state.", "The ground state's two gaps alone don't show whether spin–orbit coupling has inverted the bands.", "With spin–orbit coupling a gap in r²SCAN+rVV10 is usually too narrow, unless the bands are inverted, so it needn't be nearer the real one than the gap without."], "caution": "Some of these results are doubtful; see the notes after them.", "values": {"host_band_gap_eV": 0.92, "stable_charges": [0], "transition_levels": [], "formation_energy_with_fermi_level_at_valence_band_top_eV": {"0": 0.02}, "formation_energy_with_fermi_level_in_mid_gap_eV": 0.02, "growth_for_these_energies": {"favours_the_defect": "most", "chemical_potentials_from_elements_at_0_K_eV": {"Te": -1.03, "Se": -1.45}, "in_equilibrium_with": ["the phases into which the crystal would decompose, in its place", "solid CdTe from the Materials Project"]}}, "structure": {"cell": {"a": 4.388, "c": 42.991}, "sites": [["Cd", "3a", 0, 0, 0], ["Cd", "3a", 0, 0, 0.2419], ["Cd", "3a", 0, 0, 0.4943], ["Cd", "3a", 0, 0, 0.747], ["Te", "3a", 0, 0, 0.3074], ["Se", "3a", 0, 0, 0.0612], ["Se", "3a", 0, 0, 0.5559], ["Se", "3a", 0, 0, 0.8085]], "relaxed_in": "r²SCAN+rVV10", "starting_structure": "a calculated one from the Alexandria database"}, "ground_state": {"method": "r²SCAN+rVV10", "program": "our DFT code", "energy_above_hull_meV_per_atom": 14, "magnetic_order": "none"}, "notes_on_the_results": {"notes": ["Charges from +2 to −2 were calculated, in a supercell of 56 atoms whose images lie 11.6 Å apart. There, at one mean-value k-point, away from Γ, VASP relaxed 15 defect structures with PBEsol, and then, with r²SCAN+rVV10, the best at each charge that the defect held. A relaxation stops, often at its first step in the second functional, once it is predicted to gain under 4 meV more in the first or 8 meV in the second, and that gain is counted. One that runs out of steps may have up to 50 meV left. The size correction (after Kumagai and Oba) uses a static permittivity of 9.8 to 10.0 by axis, from our DFT code's perturbation theory with r²SCAN. That functional gives this crystal a direct gap of only 0.53 eV, so the permittivity is a rough one, from a coarse k-mesh that avoids the points of high symmetry. Of three sites it is on the one that is lowest at a charge of 0, by 0.00 and 0.01 eV in PBEsol. Its other charges were started only there, and on another site its levels may differ.", "Aligned by the mean electrostatic potential, HSE06's valence-band top lies 0.22 eV below r²SCAN+rVV10's, and its conduction-band bottom 0.24 eV above r²SCAN+rVV10's, whose gap is 0.46 eV with the supercell's settings. These values leave out spin–orbit coupling, which narrows the ground state's gap by 0.26 eV. Unless it is said below, a deep level stays put while those edges move, so its depth changes by that edge's shift.", "The defect is neutral at every Fermi level, with no level in the gap.", "At a charge of 0, it has 4 Cd at 2.79 Å, where Se had 4 Cd at 2.63 to 2.66 Å.", "These energies put the crystal 14 meV per atom above its competing phases of other formulas, which is within the functional's error, so it is taken as level with them, which narrows the chemical potentials' range or fixes them.", "The remaining notes are on the crystal's structure and ground state.", "Another structure of this formula, one from the Materials Project in space group Pmm2, lies 6 meV per atom below the crystal.", "In r²SCAN+rVV10, a gap as narrow as this crystal's is often half the real one, or less."]}, "run_times": {"this_property": ["Our DFT code, r²SCAN single point, 2 runs (8 atoms): 10 s (49 k-points) and 12 s (196 k-points) on 4 vCPUs (AMD EPYC).", "Our DFT code, r²SCAN single point with band energies, 3 runs (8 atoms): from 11 s (100 k-points, bands at 4 k-points) to 22 s (98 k-points, bands at 59 k-points) on 4 vCPUs (AMD EPYC), summing to 45 s.", "Our DFT code, HSE06 single point (8 atoms, 100 k-points): 40 min on 16 vCPUs (AMD EPYC).", "Our DFT code, r²SCAN DFPT permittivity and Born charges with their ground state (8 atoms, 49 k-points): 7.3 min on 4 vCPUs (AMD EPYC).", "Our DFT code, r²SCAN DFPT Γ-point phonons with their ground state (8 atoms, 49 k-points): 9.7 min on 16 vCPUs (AMD EPYC).", "pydefect, finite-size charge corrections, 12 runs: 2 to 3 s each on 4 vCPUs (AMD EPYC), summing to 32 s.", "Its runs, timed or not, include those on the perfect crystal, and any on an element, but not those behind its hull of competing phases."]}}